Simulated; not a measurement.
{"reaction": "SiH2(NHtBu)2 → SiH(NHtBu) + tBuNH2", "what": "Reductive elimination of H–NHtBu from bis(tert-butylamino)silane (BTBAS), in the gas", "ligands": {"NHtBu": "tert-butylamido"}, "about": "Each species is calculated as one uncharged molecule in vacuum, in its lowest form found, whatever its form in a real solid, liquid or vapour. Molecules are chosen to fill series, and some have never been made.", "series": ["Reductive elimination of H–X from SiH2X2, in the gas"], "method": {"program": "The DFT code, in Gaussian basis sets, with all electrons and scalar relativity (X2C).", "structures": "Shapes, conformers and spins were searched with the learned potential OrbMol-v2. The lowest few of each spin were then relaxed in PBE0-D3(BJ), which also gave the harmonic vibrations. That used x2c-TZVPPall on C and H, and the energies' basis on other atoms.", "energies": "Single points on those structures, each with a search for lower electronic states, in x2c-TZVPPall (quadruple zeta from K on) with added diffuse functions, and with no counterpoise correction. Open shells are unrestricted, and so is a singlet where that lowers it. Each species has the spin that is lowest in ωB97M-V, which is the main method. ωB97M(2) is a double hybrid.", "CCSD(T)": "On restricted Hartree–Fock orbitals, in x2c-TZVPPall, plus MP2's change on going to x2c-QZVPPall with added diffuse functions. Hf to Hg instead have cc-pwCVTZ-PP and cc-pwCVQZ-PP, with core potentials. The valence is correlated, with any shells just under it, and the rest is frozen. It isn't extrapolated to a complete basis.", "thermal_terms": "An ideal gas at 1 bar, of rigid rotors with PBE0-D3(BJ)'s unscaled harmonic vibrations. The entropy of modes under about 100 cm⁻¹ is damped by Grimme's formula. Only one conformer counts, so entropies and free energies of floppy molecules are rough. All the methods share these terms, and the spin–orbit shift.", "charges_and_bond_orders": "Intrinsic charges and spin populations come from the DFT code's own form of intrinsic atomic orbitals, and bond orders are Wiberg–Mayer indices in similar orbitals.", "spin_orbit_coupling": "Only degenerate radicals' first-order lowering is counted, from their PBE0 orbitals, or for a free atom from the DFT code's built-in PBE atom."}, "check_against_measurements": "This reaction counts as unchecked, as the check had too few cases like it. On 16 measured enthalpies of reductive elimination (of H2, CH4, SiH4 or a halogen, mostly from groups 13 and 14), ωB97M-V is off by a mean of 11 kJ/mol (3.7%), and passes the marks that were set beforehand.", "check_of_the_search": "Of 139 random reactions that were searched again, with 2.5 times the effort and other random starts, 0 of 263 species and 2 of 32 saddles came out over 4 kJ/mol lower. The largest fall in a barrier was 41 kJ/mol (13%). The reaction enthalpies moved by a mean of 0.1 kJ/mol (0.04%). That leaves out 1 whose repeat hadn't ended.", "products_less_reactants": {"enthalpy_at_298_K_kJ_per_mol": {"ωB97M-V": 207.4, "PBE0-D3(BJ)": 211.9, "r²SCAN-D4": 218.7, "ωB97M(2)": 207.6, "CCSD(T)": 208.3}, "agreement": "The 5 values agree on its sign. They span 11 kJ/mol, or 5% of ωB97M-V's.", "its_parts_kJ_per_mol": {"ωB97M-V electronic energy": 206.6, "spin–orbit shift": 0.0, "PBE0-D3(BJ) zero-point energy": 0.2, "heating to 298 K": 0.7}, "PBE0-D3(BJ)_entropy_at_298_K_J_per_mol_K": 180, "ωB97M-V_Gibbs_energy_at_1_bar_kJ_per_mol": {"298 K": 154, "500 K": 115, "700 K": 77}, "D3(BJ)_dispersion's_part_of_PBE0's_value_kJ_per_mol": 18.7}, "barrier": {"path": "One step, in the reactant's spin, in which a hydrogen moves from the centre to the ligand, which leaves. No other mechanism was searched, and one may be faster.", "search": "It's the lowest found in 40 tries with the learned potential OrbMol-v2, refined in PBE0-D3(BJ). Only the potential's own saddle, which lies close by, was followed downhill to both sides.", "check_against_measurements": "This reaction counts as unchecked, as the check had too few cases like it. A check on 9 measured activation energies (of β-hydride elimination from alkyls of B, Al and Ga, and of the decay of SiH4, Si2H6 and GeH4) missed its marks, as only 5 gave a saddle in PBE0. With ωB97M-V added for such saddles, 9 of the same cases give one, and ωB97M-V is off by a mean of 10 kJ/mol (6.3%), and most on Si2H6, whose saddle lies under its products. Its changes between like molecules are 83% off, and too few are clear for a verdict.", "from_the_separate_reactants_to_the_saddle_without_tunnelling": {"enthalpy_at_298_K_kJ_per_mol": {"ωB97M-V": 293.5, "PBE0-D3(BJ)": 277.5, "r²SCAN-D4": 273.0, "ωB97M(2)": 294.4, "CCSD(T)": 292.4}, "agreement": "The 5 values agree on its sign. They span 21 kJ/mol, or 7% of ωB97M-V's.", "its_parts_kJ_per_mol": {"ωB97M-V electronic energy": 301.9, "spin–orbit shift": 0.0, "PBE0-D3(BJ) zero-point energy": -8.5, "heating to 298 K": 0.2}, "PBE0-D3(BJ)_entropy_at_298_K_J_per_mol_K": 4, "ωB97M-V_Gibbs_energy_at_1_bar_kJ_per_mol": {"298 K": 292, "500 K": 292, "700 K": 292}, "D3(BJ)_dispersion's_part_of_PBE0's_value_kJ_per_mol": 2.6}, "saddle_in_PBE0-D3(BJ)": {"imaginary_wavenumber_cm⁻¹": 1524, "breaking": [{"bond": "Si–H", "length_Å": 1.644, "order": 0.56}, {"bond": "Si–N", "length_Å": 1.884, "order": 0.78}], "forming": [{"bond": "N–H", "length_Å": 1.358, "order": 0.38}], "moving_hydrogen's_intrinsic_charge_e": 0.16, "centre's_intrinsic_charge_e": 0.55, "atoms_Å": "Si 0.000 0.000 0.000; H 0.821 -1.165 0.450; H 0.302 0.198 -1.604; C -2.270 2.083 0.706; C -1.214 1.911 1.789; C -1.901 1.721 3.138; C -0.328 3.158 1.841; N -0.409 0.728 1.509; H -2.883 2.961 0.917; H -1.816 2.214 -0.279; H -2.918 1.206 0.655; H -1.160 1.580 3.930; H -2.505 2.593 3.397; H -2.547 0.842 3.114; H -0.909 4.051 2.082; H 0.161 3.316 0.877; H 0.451 3.042 2.597; H 0.129 0.436 2.313; C 3.250 1.166 0.459; C 2.806 0.840 -0.962; C 3.269 -0.557 -1.348; C 3.356 1.864 -1.943; N 1.322 0.875 -1.018; H 2.926 2.168 0.749; H 2.820 0.451 1.163; H 4.338 1.116 0.546; H 2.844 -1.304 -0.677; H 2.960 -0.797 -2.368; H 4.357 -0.624 -1.291; H 3.035 2.874 -1.674; H 3.012 1.649 -2.957; H 4.448 1.852 -1.945; H 0.988 1.791 -1.295"}}, "rates": {"method": "Transition-state theory for this one path, with no tunnelling or recrossing. It's capped where the step or its reverse would outrun the collisions of hard spheres 5 Å across. It's the forward rate alone, in the high-pressure limit, so a small molecule at a reactor's pressure can be far slower, and a surface far faster. The rates aren't checked against measurements, and an error of 10 kJ/mol changes one 8-fold at 300 °C. The methods share their entropies, whose error can be tenfold too, and isn't in the spread.", "200 °C": {"log10_of_the_rate_per_s": {"ωB97M-V": -19.2, "PBE0-D3(BJ)": -17.5, "r²SCAN-D4": -17.0, "ωB97M(2)": -19.3, "CCSD(T)": -19.1}, "spread_across_methods_in_powers_of_ten": 2.4, "in_ωB97M-V": {"set_by": "the saddle", "ΔH_kJ_per_mol": 293, "log10_of_the_prefactor_of_exp(−ΔH/RT)_per_s": 13.1}}, "300 °C": {"log10_of_the_rate_per_s": {"ωB97M-V": -13.5, "PBE0-D3(BJ)": -12.1, "r²SCAN-D4": -11.6, "ωB97M(2)": -13.6, "CCSD(T)": -13.4}, "spread_across_methods_in_powers_of_ten": 1.9, "in_ωB97M-V": {"set_by": "the saddle", "ΔH_kJ_per_mol": 292, "log10_of_the_prefactor_of_exp(−ΔH/RT)_per_s": 13.1}}, "400 °C": {"log10_of_the_rate_per_s": {"ωB97M-V": -9.5, "PBE0-D3(BJ)": -8.3, "r²SCAN-D4": -7.9, "ωB97M(2)": -9.6, "CCSD(T)": -9.4}, "spread_across_methods_in_powers_of_ten": 1.7, "in_ωB97M-V": {"set_by": "the saddle", "ΔH_kJ_per_mol": 292, "log10_of_the_prefactor_of_exp(−ΔH/RT)_per_s": 13.2}}}, "species": [{"species": "SiH2(NHtBu)2", "name": "bis(tert-butylamino)silane (BTBAS)", "formula": "C8H22N2Si", "spin": "singlet", "starts_relaxed": {"by the learned potential": 32, "by DFT, until clearly higher": 2}, "in_PBE0-D3(BJ)": {"bonds_to_the_centre": [{"ligand": "H", "count": 2, "distances_Å": {"Si–H": 1.486}, "bond_order": 0.91, "relaxed_force_constant_N_per_m": 277, "ligand's_intrinsic_charge_e": -0.16}, {"ligand": "NHtBu", "count": 2, "distances_Å": {"Si–N": 1.719}, "bond_order": 0.87, "relaxed_force_constant_N_per_m": 406, "ligand's_intrinsic_charge_e": -0.35}], "angles_degrees": {"H–Si–H": [111], "H–Si–N": [102, 112, 113], "N–Si–N": [118]}, "centre's_charge_e": {"intrinsic": 1.02, "Bader": 2.96}, "dipole_moment_D": 1.22, "highest_filled_level_eV": -6.43, "orbital_gap_eV": 6.19, "zero_point_energy_kJ_per_mol": 774.4, "entropy_at_298_K_J_per_mol_K": 502, "strongest_harmonic_infrared_bands_[cm⁻¹,km/mol]": [[927, 238], [938, 153], [1271, 189], [2184, 141], [3126, 131]], "atoms_Å": "Si 0.000 0.000 0.000; H 0.107 -1.473 -0.159; H -1.051 0.551 -0.901; C -0.699 2.568 1.665; C -0.980 1.265 2.402; C -2.491 1.071 2.527; C -0.355 1.324 3.794; N -0.390 0.149 1.667; H -1.132 3.407 2.212; H 0.373 2.738 1.564; H -1.143 2.560 0.667; H -2.715 0.136 3.046; H -2.953 1.887 3.088; H -2.950 1.026 1.538; H -0.786 2.135 4.385; H 0.722 1.480 3.722; H -0.527 0.388 4.332; H -0.504 -0.728 2.154; C 3.082 1.693 1.004; C 2.790 0.685 -0.109; C 3.035 -0.725 0.413; C 3.710 0.954 -1.295; N 1.407 0.799 -0.563; H 2.889 2.712 0.659; H 2.442 1.496 1.866; H 4.124 1.637 1.327; H 2.395 -0.942 1.272; H 2.834 -1.466 -0.361; H 4.072 -0.831 0.736; H 3.537 1.956 -1.696; H 3.524 0.232 -2.092; H 4.759 0.889 -1.001; H 1.250 1.619 -1.127"}}, {"species": "SiH(NHtBu)", "name": "(tert-butylamido)hydridosilicon", "formula": "C4H11NSi", "spin": "singlet", "spins_tried": ["singlet", "triplet"], "starts_relaxed": {"by the learned potential": 38, "by DFT, until clearly higher": 4}, "in_PBE0-D3(BJ)": {"bonds_to_the_centre": [{"ligand": "H", "count": 1, "distances_Å": {"Si–H": 1.533}, "bond_order": 0.95, "relaxed_force_constant_N_per_m": 225, "ligand's_intrinsic_charge_e": -0.15}, {"ligand": "NHtBu", "count": 1, "distances_Å": {"Si–N": 1.71}, "bond_order": 1.27, "relaxed_force_constant_N_per_m": 444, "ligand's_intrinsic_charge_e": -0.19}], "angles_degrees": {"H–Si–N": [93]}, "centre's_charge_e": {"intrinsic": 0.34, "Bader": 1.41}, "dipole_moment_D": 2.42, "highest_filled_level_eV": -6.16, "orbital_gap_eV": 4.74, "zero_point_energy_kJ_per_mol": 384.5, "entropy_at_298_K_J_per_mol_K": 358, "strongest_harmonic_infrared_bands_[cm⁻¹,km/mol]": [[724, 93], [902, 98], [1268, 81], [1981, 367], [3136, 60]], "atoms_Å": "Si 0.000 0.000 0.000; H -0.132 -1.391 0.630; C 2.041 -0.366 -3.275; C 2.132 0.304 -1.906; C 1.605 1.727 -1.994; C 3.586 0.321 -1.436; N 1.341 -0.472 -0.951; H 2.647 0.167 -4.009; H 1.006 -0.382 -3.622; H 2.400 -1.397 -3.226; H 2.203 2.294 -2.708; H 0.565 1.745 -2.325; H 1.656 2.230 -1.026; H 3.665 0.799 -0.459; H 4.215 0.864 -2.143; H 3.976 -0.697 -1.351; H 1.681 -1.420 -0.883"}}, {"species": "tBuNH2", "name": "tert-butylamine", "formula": "C4H11N", "smiles": "CC(C)(C)N", "spin": "singlet"}], "run_times": ["search over shapes, conformers and spins, with the learned potential OrbMol-v2, 3 runs (16 to 33 atoms): 21 to 97 s each on 4 vCPUs (AMD EPYC, Intel Xeon).", "PBE0-D3(BJ) relaxations and vibrations, in the DFT code (33 atoms): 94 s on 16 vCPUs (AMD EPYC).", "single points in four functionals, with PBE0's charges and bond orders, in the DFT code, 2 runs (33 atoms): 81 to 84 s each on 16 vCPUs (AMD EPYC).", "PBE0-D3(BJ) relaxations and vibrations, in the DFT code (17 atoms): 47 s on 8 vCPUs (AMD EPYC).", "single points in four functionals, with PBE0's charges and bond orders, in the DFT code (17 atoms): 75 s on 8 vCPUs (AMD EPYC).", "PBE0-D3(BJ) relaxations and vibrations, in the DFT code (16 atoms): 31 s on 4 vCPUs (AMD EPYC).", "single points in four functionals, with PBE0's charges and bond orders, in the DFT code (16 atoms): 60 s on 4 vCPUs (AMD EPYC).", "CCSD(T) in a triple-zeta basis, and MP2 in a quadruple-zeta one, in the DFT code, 2 runs (33 atoms): 48 s each on one H200.", "CCSD(T) in a triple-zeta basis, and MP2 in a quadruple-zeta one, in the DFT code, 2 runs (16 to 17 atoms): 29 to 53 s each on 16 vCPUs (AMD EPYC).", "search for the saddle point, with the learned potential OrbMol-v2 (33 atoms): 962 s on 4 vCPUs (AMD EPYC).", "PBE0-D3(BJ) saddle search and vibrations, in the DFT code (33 atoms): 72 s on 16 vCPUs (AMD EPYC)."]}